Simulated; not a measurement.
{"formula": "Ca3PCl3", "space_group": "Pm-3m", "property": "large polarons", "method": {"name": "r²SCAN+rVV10, by Fröhlich's model and Feynman's solution of it, from the band masses, the Born charges and the vibrations at Γ, with the response to a field in r²SCAN", "program": "dft", "known_error": "In our tests on six simple semiconductors and halides, the electrons' coupling lay within 20% of the value that follows from measurements in five (listed by Devreese, arXiv:cond-mat/0004497) and was half of it in CuCl (whose measured phonon we took from memory), and holes, edges of d or f bands and compounds of Pb, Bi or Po weren't tested."}, "notes": ["Masses are in electron masses, at the polar phonons' energy from each band edge, and α is the Fröhlich coupling. The model leaves out short-range forces, which can trap a carrier whatever its α.", "The remaining notes are on the crystal's structure and ground state.", "The gap in r²SCAN+rVV10 is typically 20 to 30% too narrow, by our tests."], "caution": "The crystal's structure or ground state is in some doubt; see the notes after the results.", "structure": {"cell": {"a": 5.655}, "sites": [["Ca", "3c", 0, 0.5, 0.5], ["P", "1b", 0.5, 0.5, 0.5], ["Cl", "3d", 0.5, 0, 0]], "relaxed_in": "r²SCAN+rVV10", "starting_structure": "a measured one from the Crystallography Open Database"}, "values": {"electron_frohlich_coupling": 1.91, "electron_polaron_binding_meV": 73, "electron_polaron_mass_m_e": 0.78, "hole_frohlich_coupling": 1.93, "hole_polaron_binding_meV": 74, "hole_polaron_mass_m_e": 0.83, "mean_longitudinal_polar_phonon_meV": 37}, "ground_state": {"method": "r²SCAN+rVV10", "program": "dft", "energy_above_hull_meV_per_atom": 0, "magnetic_order": "none"}, "notes_on_the_results": {"notes": ["ε∞ is 4.07 and ε₀ is 9.06, and 1/ε∞ − 1/ε₀, as a mean over directions, is 0.136. The longitudinal polar modes that screen most lie between 30 and 43 meV.", "Electrons, at Γ: the conductivity mass is 0.53, and α uses ⟨√m⟩² = 0.53, over 3 bands. Summed over the polar modes, α is 1.91, and with a mean phonon of 37 meV the length √(ħ/2mω) is 13.9 Å. The polaron is bound by 73.4 meV, and its mass is 0.78. The bands' mixing, which is left out, would make the polaron heavier. By direction and band, the masses run from about 0.32 to 1.8 or more, so one mass stands for them only roughly.", "Holes, at Γ: the conductivity mass is 0.57, and α uses ⟨√m⟩² = 0.54, over 3 bands. Summed over the polar modes, α is 1.93, and with a mean phonon of 37 meV the length √(ħ/2mω) is 13.8 Å. The polaron is bound by 73.9 meV, and its mass is 0.83. The bands' mixing, which is left out, would make the polaron heavier.", "The remaining notes are on the crystal's structure and ground state.", "Learned potentials relaxed some other structures of this formula and put them higher, and DFT didn't calculate them, so one may still be lower."]}, "run_times": {"this_property": ["r²SCAN+rVV10 finite-difference Γ-point phonons with their ground state (7 atoms, 5×5×5 k-mesh): 16 s on 16 vCPUs (AMD EPYC).", "r²SCAN DFPT permittivity and Born charges with their ground state (7 atoms, 5×5×5 k-mesh, further k-points of its own for the field's response): 22 s on 4 vCPUs (AMD EPYC).", "r²SCAN+rVV10 single point with band energies (7 atoms, 54 k-points, bands at 49 k-points): 5 s on 4 vCPUs (AMD EPYC).", "Together these used 6.1 vCPU-minutes."]}}